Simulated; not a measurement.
{"formula": "BaCuZn2F8", "space_group": "P-1", "property": "orbital make-up of the electronic states", "method": {"name": "r²SCAN+U (U = 3 eV on Cu), with Löwdin's projections of the states", "program": "our DFT code", "known_error": "In our tests on eleven compounds of Cr to Ni, VASP's U, which acts on other orbitals than our DFT code's, gave the d states 1 to 9 points more of the valence edge, in one made the lowest empty state another band's, and moved the d states' centre up by up to 0.4 eV and the anion's p down by up to 0.6 in the five where those were compared, while another choice of orbitals often changes a share by 10 to 60% of itself."}, "notes": ["Our DFT code projects the states on free atoms' orbitals, made orthogonal by Löwdin's method, and our own script averages over energy, so counts and shares are approximate.", "A shell's centre is the mean energy of the middle 80% of its filled states, over all its element's atoms, and its marks are the means around their 10% and 90% points. Its count includes its share of the bonds, so a formally empty shell has one too.", "What a shell has below the lowest energy that is counted, as in the 2s bands of N, O and F, is left out, so its count can be short.", "In our tests against measurement (in arXiv:1505.05245 and arXiv:2007.11150), r²SCAN put the d states of Zn and Cd 1.6 to 3.2 eV too high.", "Energies are from the valence-band top, and states are counted down to −12 eV, or −17 for Ba 5p and Zn 3d. A shell may have gaps between its marks, so its centre is a mean and needn't be a level. Weight in a distant band can pull a mark far out, and the centre too.", "The U lowers the filled states of the shell that it acts on and raises the empty ones, so these figures depend on its size.", "The shares of the highest filled and the lowest empty state are means over any states that are degenerate with them. Those within 0.3 eV can differ, since a flatter band nearby can outweigh that state.", "The rest of the states lies in shells that aren't named, such as most elements' outer s, or in no orbital, as between the atoms. Most metals' empty p shells aren't projected on, so their neighbours' counts and shares take in part of that weight.", "The empty d shell of Ba is projected on for the shares, and not for the counts.", "The d shell of Ba is wide enough to take in part of the neighbours' states, so its weight in the filled states can be too high.", "These states are calculated without spin–orbit coupling, which would split Ba 5p.", "The remaining notes are on the crystal's structure and ground state.", "In our tests on five chlorides and bromides, the gap in r²SCAN with a U was up to 1.5 eV too narrow. We have tested no fluoride, whose gap may be several eV too narrow.", "r²SCAN+U can choose the wrong magnetic order, or give one to a crystal that really has none."], "caution": "The crystal's structure or ground state is in some doubt; see the notes after the results.", "structure": {"cell": {"a": 4.571, "b": 5.036, "c": 7.61, "alpha": 85.36, "beta": 91.04, "gamma": 83.92}, "sites": [["Ba", "1a", 0, 0, 0], ["Cu", "1b", 0, 0, 0.5], ["Zn", "2i", 0.4667, 0.4555, 0.687], ["F", "2i", 0.1356, 0.7735, 0.3242], ["F", "2i", 0.1626, 0.7546, 0.7126], ["F", "2i", 0.349, 0.2807, 0.4785], ["F", "2i", 0.4406, 0.2719, 0.9152]], "relaxed_in": "r²SCAN+U (U = 3 eV on Cu)", "starting_structure": "a calculated one from the Alexandria database"}, "values": {"filled_shells": {"Ba 5p": {"electrons_per_atom": 6.0, "centre_eV": -9.76, "lower_mark_eV": -9.9, "upper_mark_eV": -8.5}, "Cu 3d": {"electrons_per_atom": 9.1, "centre_eV": -2.81, "lower_mark_eV": -5.2, "upper_mark_eV": -0.9}, "Zn 3d": {"electrons_per_atom": 9.9, "centre_eV": -3.45, "lower_mark_eV": -4.8, "upper_mark_eV": -1.3}, "F 2p": {"electrons_per_atom": 5.8, "centre_eV": -2.76, "lower_mark_eV": -4.9, "upper_mark_eV": -1.2}}, "shares_within_0.3_eV_of_the_valence_band_top_percent": {"F 2p": 45, "Cu 3d": 42, "Zn 3d": 11, "the rest": 2}, "shares_within_0.3_eV_of_the_conduction_band_bottom_percent": {"Cu 3d": 79, "F 2p": 16, "Ba 5d": 1, "the rest": 4}, "shares_of_the_highest_filled_state_percent": {"F 2p": 47, "Cu 3d": 40, "Zn 3d": 11, "the rest": 1}, "shares_of_the_lowest_empty_state_percent": {"Cu 3d": 79, "F 2p": 15, "Ba 5d": 1, "the rest": 4}, "other_spins_edge_below_the_valence_band_top_eV": 0.33, "other_spins_edge_above_the_conduction_band_bottom_eV": 1.6, "top_and_bottom_have_opposite_spins": false}, "ground_state": {"method": "r²SCAN+U", "program": "our DFT code", "energy_above_hull_meV_per_atom": 99, "magnetic_order": "ferromagnetic", "kind_of_order_is_decided_in_this_method": false}, "notes_on_the_results": {"notes": ["The highest energy at which Ba 5p holds most of the states is −9.59 eV, and the next band begins 3.40 eV above that.", "The remaining notes are on the crystal's structure and ground state.", "The magnetic order is undecided, since the lowest states are too close to rank with confidence.", "The gap depends on the order: in r²SCAN+U and on the same k-points, another state, with opposed spins and no net moment, has a gap that is 0.06 eV wider.", "The electrons with a U may settle in several states, and this is the lowest that a search found in this cell."]}, "run_times": {"this_property": ["Our DFT code, r²SCAN+U single point with density of states, 2 runs (12 atoms, 120 k-points, 1,056-point k-mesh for the density of states, spin-polarised): 87 to 99 s each on 16 vCPUs (AMD EPYC).", "Of these, the runs added for the analysis of the shells (methods run: r²SCAN+U) used 23 vCPU-minutes.", "Of these, the runs added for the analysis of the band edges (methods run: r²SCAN+U) used 26 vCPU-minutes.", "A calculation may also rest on runs that weren't added for it."]}}